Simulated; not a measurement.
{"material": "amorphous SiO₂/largely crystalline HfO₂ with an oxide layer of 75% P and 25% Nd", "family": "dipole layers between amorphous silica and largely crystalline hafnia", "design": {"dopant": "P", "codopant": "Nd", "share": 25}, "added_cations_1e14_per_cm2": {"Nd": 1.81, "P": 5.44}, "method": "Learned potentials made this structure. NEP89 quenched the two films, and PET-MAD relaxed them, and then, with every mass set to 25 u, melted the middle of the stack at 5000 K, held it at 3200 K for 4.5 ps, cooled it to 1400 K in 9 ps and then to 100 K, and relaxed it. r²SCAN in our DFT code at 500 eV (PAW, Γ point, dipole correction) then relaxed it for up to 12 steps, towards 0.12 eV/Å. Atoms tagged 0 stayed where the potentials put them, and those tagged 2 moved as one body. The undoped stacks' and crystalline oxides' values were calculated beforehand in our DFT code, with the same PAW files. A threshold shift is the vacuum step of a blank, which is the same stack with a layer of HfO₂, less this stack's. The learned potential is poor for open 4f shells, so it melted La in place of Nd, and only the DFT relaxation tells the two apart. There Nd is trivalent, with its 4f electrons held in the core, so their levels are left out of the gap. In trials with P alone, no chain of bonds joined the silica to the hafnia in 3 of 16 cells. The shift of such a cell is that of two separate faces with the oxide between them, and not of a bonded gate stack.", "check_against_measurements": "This method missed its check: for six elements, differences between mean shifts were 0.32 V off, where 0.25 was allowed and predicting no change gives 0.44. That supports a large change's direction, and not its size. The other quantities are unchecked. No measured shift was compared for Nd. No measured shift was compared for P.", "limits": "There is no silicon channel, gate metal or fixed charge, and the layer was put at the interface by hand. The potentials have no explicit long-range electrostatics. PET-MAD's energies favour large dipoles more than r²SCAN's do, so it probably exaggerates differences between layers. The slab's free faces can set its gap. The melt's height is fixed by an assumed volume for each oxide, which the added thickness mostly repeats.", "note": "This is one small glass. Its step scatters from glass to glass by 0.6 to 1.2 V, depending on the layer, so only the mean of many is a prediction. A state's shares are as our DFT code divides it among the atoms, and another division would give other shares.", "caution": "Some of these results are doubtful; see the notes after them.", "zero_of_the_shifts": "The blank only adds HfO₂ to HfO₂, which should shift nothing, yet its vacuum step lies 0.26 ± 0.05 V from that of the stack with no layer, for an unknown cause. So the zero of these shifts is unsure by about that much, and those from the blank were mostly more negative than the measured ones.", "threshold_shift_of_all_cells_V": {"mean": -0.706, "standard_error": 0.099, "cells": 126, "mean_from_the_stack_with_no_layer": -0.432}, "r2SCAN": {"vacuum_step_hafnia_less_silica_eV": 0.349, "slab_gap_eV": 3.686, "highest_filled_state_shares": {"O": 0.94, "Si": 0.0, "Hf": 0.06, "P": 0.0, "Nd": 0.0}, "lowest_empty_state_shares": {"O": 0.69, "Si": 0.28, "Hf": 0.0, "P": 0.02, "Nd": 0.0}, "threshold_shift_V": -1.994, "largest_force_left_eV_per_angstrom": 0.101, "dopants": {"Nd": {"effective_coordination_number": 5.64, "oxygen_bond_angstrom": 2.411, "share_of_its_oxygens_on_Si": 0.0, "share_of_its_oxygens_on_Hf": 0.5}, "P": {"effective_coordination_number": 3.81, "oxygen_bond_angstrom": 1.535, "share_of_its_oxygens_on_Si": 0.09, "share_of_its_oxygens_on_Hf": 0.65}}, "Si_O_Si_bridges": 47, "oxygens_on_one_Si": 2, "O_O_bonds": 0}, "structure_from_the_learned_potentials": {"cell_angstrom": [10.5, 10.5, 30.0], "elements": "O Si Si O O Si Si O O Si O O Si O O O O O Si O O O O O O O O O Si O O Si O O O Si Si O O O Si O O O Si O O Si O O Si Si Si O Si O O O O Si O O Si Si Si O Si Si O O O O O O Hf O Hf Hf O O O O Hf Hf O Hf O O O O O O Hf Hf O O Hf Hf O O Hf O O Hf Hf O O O O Hf Hf O O Hf O O Hf O O O O O Hf O O Hf O Hf O Hf O O O O Hf O O O Hf O O O O Hf O O O P P O O P O O O O O O P O O O O O O Nd O Nd P P", "tags": "01110100000101101000111101010101000000001111011110100011100101011101100111221122212122111222121122112212222111121121112212121211122222121122112111111111111111111111111111", "positions_angstrom": [[0.079, 10.281, 7.633], [6.969, 1.338, 11.35], [7.4, 5.498, 10.812], [1.038, 3.578, 9.782], [1.404, 2.57, 7.43], [6.499, 3.098, 9.066], [5.028, 10.358, 6.998], [2.867, 2.865, 5.32], [10.083, 4.404, 7.653], [9.795, 4.608, 6.042], [2.537, 8.238, 8.402], [7.368, 2.066, 9.956], [1.362, 2.436, 5.808], [8.875, 8.55, 11.491], [2.895, 2.44, 11.324], [9.0, 10.304, 5.474], [8.452, 6.505, 10.1], [5.268, 10.115, 8.577], [1.043, 3.939, 8.229], [8.203, 4.44, 5.691], [8.752, 9.076, 8.959], [6.017, 6.247, 11.303], [0.318, 2.336, 11.959], [0.652, 8.846, 10.151], [4.459, 1.349, 6.694], [0.088, 10.229, 12.312], [0.972, 0.906, 5.418], [4.31, 8.86, 10.792], [0.024, 10.211, 5.996], [1.559, 4.747, 12.019], [4.045, 9.175, 6.465], [4.476, 2.826, 11.212], [6.815, 3.069, 7.474], [0.403, 8.743, 5.475], [2.076, 5.134, 7.835], [9.358, 0.05, 8.686], [3.682, 5.298, 8.057], [0.218, 3.483, 5.281], [10.279, 6.094, 5.592], [7.656, 1.917, 5.355], [4.533, 5.695, 11.112], [0.668, 7.396, 12.337], [8.066, 4.761, 12.091], [4.47, 4.305, 11.873], [0.621, 7.326, 6.215], [4.028, 5.501, 9.614], [6.448, 10.357, 10.989], [5.632, 9.422, 9.981], [6.586, 8.163, 9.773], [2.228, 7.192, 6.004], [10.496, 8.75, 11.655], [4.264, 2.882, 6.166], [7.805, 0.562, 6.22], [8.265, 0.832, 7.765], [9.89, 1.043, 11.633], [4.972, 2.8, 9.648], [6.926, 4.548, 9.611], [6.435, 10.212, 6.215], [4.238, 3.925, 7.423], [1.592, 6.3, 11.592], [4.31, 6.599, 7.303], [1.35, 6.432, 10.009], [3.308, 7.849, 7.013], [1.469, 3.256, 11.297], [1.15, 7.756, 9.061], [9.808, 0.832, 10.015], [7.058, 3.302, 5.903], [8.174, 8.102, 10.087], [3.318, 6.742, 11.795], [5.545, 3.432, 5.286], [0.199, 7.421, 7.799], [8.357, 1.243, 12.189], [9.463, 7.268, 21.051], [5.539, 5.752, 16.641], [4.088, 3.827, 23.193], [0.206, 3.829, 24.667], [5.854, 9.36, 20.508], [2.95, 7.608, 19.753], [5.504, 5.582, 22.71], [2.974, 5.576, 22.905], [2.648, 0.325, 24.716], [9.849, 1.888, 18.67], [6.752, 2.076, 24.293], [0.323, 5.633, 20.516], [8.226, 5.577, 22.905], [6.753, 9.075, 24.294], [4.394, 0.305, 21.111], [6.872, 0.655, 20.388], [5.069, 5.04, 19.052], [7.898, 7.325, 24.717], [5.457, 3.83, 24.665], [5.501, 2.079, 22.708], [5.437, 6.92, 14.899], [1.503, 9.074, 24.295], [9.691, 9.012, 19.014], [9.52, 0.456, 21.071], [1.503, 5.575, 24.296], [4.09, 7.327, 23.194], [8.014, 10.211, 16.434], [3.365, 4.36, 17.026], [1.503, 2.076, 24.293], [0.207, 0.329, 24.667], [4.427, 9.134, 19.117], [9.34, 3.826, 23.193], [9.339, 7.328, 23.194], [0.206, 7.331, 24.669], [0.252, 2.08, 22.71], [2.749, 7.254, 17.78], [1.336, 7.523, 20.847], [8.482, 7.464, 19.202], [6.05, 5.642, 20.693], [2.975, 9.076, 22.905], [10.089, 6.135, 18.747], [6.824, 4.394, 17.902], [7.898, 0.325, 24.716], [1.977, 9.684, 19.737], [8.538, 2.198, 20.262], [2.303, 5.55, 19.875], [2.648, 7.323, 24.718], [2.974, 2.078, 22.904], [4.055, 1.993, 18.972], [8.225, 9.077, 22.905], [3.143, 0.157, 18.512], [2.649, 3.826, 24.719], [4.411, 7.164, 21.03], [9.338, 0.327, 23.192], [6.876, 7.592, 20.621], [5.363, 2.074, 20.624], [1.601, 1.278, 17.77], [4.088, 0.327, 23.192], [5.456, 0.331, 24.666], [0.254, 5.581, 22.711], [8.225, 2.078, 22.903], [5.456, 7.33, 24.669], [0.185, 9.284, 20.599], [0.253, 9.08, 22.709], [8.546, 7.664, 16.941], [6.837, 3.507, 20.793], [6.753, 5.575, 24.295], [5.503, 9.08, 22.71], [7.56, 5.595, 19.295], [8.326, 4.528, 16.7], [7.899, 3.825, 24.718], [3.304, 4.012, 19.11], [2.692, 9.13, 12.703], [7.401, 2.56, 18.432], [5.638, 2.017, 12.027], [7.514, 8.849, 16.866], [0.615, 2.425, 17.967], [4.32, 5.01, 14.728], [7.004, 8.838, 18.346], [8.098, 4.836, 13.721], [3.652, 7.648, 15.472], [0.16, 3.01, 16.622], [5.556, 3.347, 16.406], [7.876, 3.415, 14.192], [5.031, 8.038, 13.101], [2.844, 9.567, 16.83], [4.611, 4.534, 16.143], [9.434, 5.421, 14.139], [1.276, 3.487, 18.865], [6.419, 8.364, 15.876], [9.596, 3.859, 20.95], [1.191, 7.776, 15.934], [4.13, 3.724, 21.041], [10.202, 5.911, 16.37], [6.967, 5.838, 14.067], [8.394, 2.152, 16.221], [3.863, 8.418, 12.231], [2.572, 8.077, 16.473]]}, "structure_after_r2SCAN": {"cell_angstrom": [10.5, 10.5, 30.0], "elements": "O Si Si O O Si Si O O Si O O Si O O O O O Si O O O O O O O O O Si O O Si O O O Si Si O O O Si O O O Si O O Si O O Si Si Si O Si O O O O Si O O Si Si Si O Si Si O O O O O O Hf O Hf Hf O O O O Hf Hf O Hf O O O O O O Hf Hf O O Hf Hf O O Hf O O Hf Hf O O O O Hf Hf O O Hf O O Hf O O O O O Hf O O Hf O Hf O Hf O O O O Hf O O O Hf O O O O Hf O O O P P O O P O O O O O O P O O O O O O Nd O Nd P P", "tags": "01110100000101101000111101010101000000001111011110100011100101011101100111221122212122111222121122112212222111121121112212121211122222121122112111111111111111111111111111", "positions_angstrom": [[0.079, 10.281, 7.633], [6.936, 1.34, 11.36], [7.387, 5.536, 10.783], [1.038, 3.579, 9.778], [1.404, 2.57, 7.43], [6.486, 3.094, 9.073], [5.028, 10.358, 6.998], [2.867, 2.865, 5.32], [10.083, 4.404, 7.653], [9.795, 4.608, 6.042], [2.537, 8.238, 8.402], [7.323, 2.017, 9.934], [1.362, 2.436, 5.808], [8.861, 8.547, 11.462], [2.883, 2.453, 11.325], [9.0, 10.304, 5.474], [8.422, 6.522, 10.01], [5.268, 10.115, 8.577], [1.043, 3.939, 8.229], [8.203, 4.44, 5.691], [8.741, 9.083, 8.931], [5.989, 6.277, 11.241], [0.299, 2.344, 11.951], [0.632, 8.853, 10.139], [4.459, 1.349, 6.694], [0.048, 10.236, 12.304], [0.972, 0.906, 5.418], [4.218, 8.886, 10.666], [0.024, 10.211, 5.996], [1.545, 4.752, 12.015], [4.045, 9.175, 6.465], [4.46, 2.852, 11.223], [6.815, 3.069, 7.474], [0.403, 8.743, 5.475], [2.076, 5.134, 7.835], [9.358, 0.05, 8.686], [3.682, 5.298, 8.057], [0.218, 3.483, 5.281], [10.279, 6.094, 5.592], [7.656, 1.917, 5.355], [4.51, 5.717, 11.113], [0.647, 7.402, 12.322], [8.078, 4.899, 12.084], [4.449, 4.332, 11.877], [0.621, 7.326, 6.215], [4.003, 5.497, 9.612], [6.383, 10.362, 11.03], [5.606, 9.437, 9.986], [6.575, 8.198, 9.769], [2.228, 7.192, 6.004], [10.48, 8.757, 11.651], [4.264, 2.882, 6.166], [7.805, 0.562, 6.22], [8.265, 0.832, 7.765], [9.867, 1.053, 11.631], [4.952, 2.829, 9.652], [6.943, 4.529, 9.615], [6.435, 10.212, 6.215], [4.238, 3.925, 7.423], [1.568, 6.303, 11.591], [4.31, 6.599, 7.303], [1.334, 6.435, 10.004], [3.308, 7.849, 7.013], [1.456, 3.261, 11.301], [1.146, 7.76, 9.066], [9.8, 0.839, 10.008], [7.058, 3.302, 5.903], [8.162, 8.112, 10.06], [3.286, 6.77, 11.762], [5.545, 3.432, 5.286], [0.199, 7.421, 7.799], [8.336, 1.265, 12.171], [9.338, 7.867, 20.881], [5.49, 6.198, 16.564], [3.955, 4.441, 23.047], [0.073, 4.444, 24.521], [5.68, 9.968, 20.424], [2.837, 8.218, 19.588], [5.37, 6.196, 22.564], [2.841, 6.191, 22.759], [2.515, 0.94, 24.569], [9.809, 2.441, 18.496], [6.618, 2.69, 24.147], [0.195, 6.251, 20.391], [8.092, 6.191, 22.759], [6.619, 9.69, 24.147], [4.217, 0.889, 20.979], [6.721, 1.212, 20.286], [4.92, 5.708, 18.966], [7.764, 7.939, 24.571], [5.324, 4.444, 24.519], [5.368, 2.694, 22.562], [5.45, 7.299, 14.824], [1.37, 9.688, 24.149], [9.563, 9.645, 18.866], [9.403, 1.058, 20.922], [1.369, 6.19, 24.15], [3.956, 7.941, 23.048], [8.05, 10.708, 16.134], [3.261, 4.896, 16.934], [1.369, 2.69, 24.147], [0.074, 0.944, 24.52], [4.325, 9.747, 18.94], [9.207, 4.441, 23.047], [9.206, 7.942, 23.047], [0.073, 7.945, 24.523], [0.119, 2.695, 22.564], [2.702, 7.775, 17.64], [1.223, 8.152, 20.682], [8.392, 8.062, 18.993], [5.934, 6.363, 20.542], [2.842, 9.69, 22.759], [9.992, 6.702, 18.599], [6.718, 4.827, 17.934], [7.765, 0.94, 24.57], [1.85, 10.29, 19.498], [8.449, 2.746, 20.112], [2.176, 6.162, 19.763], [2.514, 7.938, 24.572], [2.841, 2.693, 22.758], [3.927, 2.562, 18.835], [8.091, 9.692, 22.759], [3.042, 0.72, 18.272], [2.515, 4.44, 24.573], [4.309, 7.84, 20.883], [9.205, 0.942, 23.046], [6.775, 8.262, 20.413], [5.205, 2.635, 20.485], [1.545, 1.905, 17.517], [3.954, 0.942, 23.046], [5.323, 0.945, 24.52], [0.12, 6.195, 22.565], [8.092, 2.692, 22.757], [5.323, 7.944, 24.522], [0.08, 9.892, 20.437], [0.12, 9.694, 22.563], [8.639, 8.199, 16.706], [6.688, 4.073, 20.42], [6.62, 6.19, 24.149], [5.37, 9.694, 22.564], [7.434, 6.223, 19.158], [8.185, 5.013, 16.703], [7.765, 4.44, 24.572], [3.195, 4.621, 19.031], [2.603, 9.184, 12.564], [7.366, 2.948, 18.27], [5.628, 2.054, 12.031], [7.57, 9.338, 16.564], [0.571, 3.032, 17.83], [4.266, 5.421, 14.65], [6.946, 9.322, 17.979], [8.066, 5.101, 13.715], [3.71, 8.157, 15.373], [0.103, 3.708, 16.53], [5.437, 3.795, 16.407], [7.84, 3.698, 14.228], [5.005, 8.19, 12.933], [2.68, 10.048, 16.623], [4.533, 4.99, 16.086], [9.398, 5.705, 14.099], [1.199, 4.036, 18.795], [6.553, 8.792, 15.514], [9.452, 4.444, 20.791], [1.212, 8.094, 15.703], [3.982, 4.283, 20.91], [10.106, 6.331, 16.296], [6.933, 6.115, 13.967], [8.405, 2.621, 16.268], [3.79, 8.486, 12.121], [2.532, 8.531, 16.295]]}, "notes_on_the_results": {"known_limit": "Where our DFT code holds a lanthanide's 4f shell in the core, it uses pslibrary's PAW files with an added f projector. That projector was set by agreement with VASP, so a repeat in VASP isn't wholly independent. "}, "run_times": ["melt and quench of 2 cells with the learned potential PET-MAD, 64 runs (170 atoms): 2,519 to 5,143 s each on 4 vCPUs (AMD EPYC, Intel Xeon).", "r²SCAN relaxation in our DFT code, 127 runs (170 atoms): 147 to 1,183 s each on 16 vCPUs (AMD EPYC, Intel Xeon).", "HSE06 single point in our DFT code, 4 runs (170 atoms): 701 to 963 s each on 16 vCPUs (Intel Xeon).", "r²SCAN relaxation in our DFT code (170 atoms): 905 s on 16 vCPUs (Intel Xeon)."]}